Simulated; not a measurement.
{"formula": "K2CrNpSe4", "space_group": "P2/m", "property": "plasma frequency and Fermi velocity", "method": {"name": "r²SCAN+rVV10", "program": "The DFT code and BoltzTraP2 26.3.1", "known_error": "In our tests on 28 metals, its plasma frequencies missed the measured ones by 13% in the median and were mostly too high, most of all in the magnets Fe and FeSn, at 1.7 and 2.6 times the measured."}, "notes": ["BoltzTraP2 interpolated the bands from 722 irreducible k-points. The sums over the Fermi surface are at 300 K, without spin–orbit coupling. The plasma frequency is Drude's, unscreened. All electrons are taken to have one mean free path λ, which isn't calculated. Correlations that make electrons heavier are left out.", "In reality an actinide's 5f bands are much changed by spin–orbit coupling and by correlation, which are left out, so these figures are only a rough guide wherever those bands reach the Fermi level.", "These are the figures of the magnetic order that is given, and can change much with that order.", "The remaining notes are on the crystal's structure and ground state.", "A partly filled 5f shell has several states in r²SCAN, and a calculation can end in one that is up to 0.1 eV per atom above the lowest, with another gap and another ranking of the magnetic orders.", "The ground state's moments on neptunium are the spins alone, without the orbital moments that spin–orbit coupling brings. The real moments on neptunium, and their order, may be quite different, or they may vanish.", "r²SCAN puts the filled 5f levels of neptunium too high and the empty ones too low, which can close a gap, and then makes its magnetic order unreliable.", "The ground state's two gaps alone don't show whether spin–orbit coupling has inverted the bands.", "Without a U, r²SCAN+rVV10 can turn an insulating sulfide or selenide with moments into a metal, as r²SCAN did GaV₄S₈ in our tests, though most such metals had no gap in HSE06 either.", "r²SCAN+rVV10 can give a metal moments that are too large, or that the real one lacks, and can choose the wrong order."], "caution": "Some of these results are doubtful; see the notes after them.", "values": {"plasma_frequency_eV": 1.11, "rms_fermi_velocity_1e5_m_per_s": 2.27, "resistivity_times_mean_free_path_1e-16_ohm_m2": 98.3, "lowest_plasma_frequency_eV": 0.48, "highest_plasma_frequency_eV": 1.72, "resistivity_times_mean_free_path_along_best_axis_1e-16_ohm_m2": 45.6, "resistivity_times_mean_free_path_along_worst_axis_1e-16_ohm_m2": 364, "spin_polarisation_of_current_percent": 100}, "structure": {"cell": {"a": 6.998, "b": 4.071, "c": 7.911, "beta": 107.61}, "sites": [["K", "1a", 0, 0, 0], ["K", "1e", 0.5, 0.5, 0], ["Cr", "1f", 0, 0.5, 0.5], ["Np", "1g", 0.5, 0, 0.5], ["Se", "2m", 0.2067, 0, 0.6924], ["Se", "2n", 0.2409, 0.5, 0.2959]], "relaxed_in": "r²SCAN+rVV10", "starting_structure": "a calculated one from the Alexandria database"}, "ground_state": {"method": "r²SCAN+rVV10", "program": "dft", "energy_above_hull_meV_per_atom": 72, "magnetic_order": "ferromagnetic", "kind_of_order_is_decided_in_this_method": false}, "notes_on_the_results": {"notes": ["The plasma frequency is 1.72 eV along b, 0.70 at 20° from the normal to the bc plane and 0.48 at 20° from c, with a root mean square of 1.11.", "The resistivity times λ is 45.6 × 10⁻¹⁶ Ω m² along b, 170 at 16° from [101] and 364 at 8° from [10−1], with a harmonic mean of 98.3.", "The mean plasma frequency is 1.11 eV for the majority spin and 0.00 eV for the minority spin, which add in squares. In these sums the two spins have 0.24 and 0.00 states per eV and atom. With one relaxation time, the current's spin polarisation is 100%, in favour of the majority spin.", "In this method it has few carriers, whose number rests on a slight overlap of the bands, so these figures are only rough.", "The remaining notes are on the crystal's structure and ground state.", "The magnetic order is undecided, since the states that were compared may fill their orbitals differently."]}, "run_times": {"this_property": ["r²SCAN+rVV10 single point with band energies, 5 runs (8 atoms, 432 k-points, spin-polarised): from 3.7 min (bands at 100 k-points) to 9.8 min (bands at 320 k-points) on 16 vCPUs, summing to 33 min.", "BoltzTraP2, band interpolation and Boltzmann transport, 3 runs (8 atoms, 4 bands): from 3 s (100 irreducible k-points) to 5 s (722 irreducible k-points) on 4 vCPUs (AMD EPYC), summing to 11 s.", "Together these used 8.7 vCPU-hours."]}}